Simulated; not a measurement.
{"formula": "Li3TaO4", "space_group": "C2/c", "property": "phonon spectrum", "method": {"name": "harmonic phonons by finite displacements in r²SCAN", "program": "The DFT code for the forces and phonopy 4.13 for the interpolation, with our own scripts for the force constants and sums", "known_error": "In our tests of r²SCAN on insulators without moments, the highest optical frequency at Γ, without any longitudinal shift, was typically 1.3% from the measured one (91 crystals) and the entropy at 298 K 1.2% (62), with nine in ten within about 6 and 4%, but one soft polar mode was 30% too low."}, "notes": ["The force constants are from frozen waves at 6 distinct wavevectors, on a superlattice that is at least 12 Å across.", "The LO–TO splitting is from Born charges and ε∞ found by perturbation theory with r²SCAN.", "The optical frequencies at Γ are without the shift of the longitudinal modes.", "The sums over the modes are given whether or not the crystal survives to each temperature, and leave out anharmonicity and thermal expansion.", "An instability between the calculated wavevectors could be missed, as could a weak one to a uniform strain.", "The Debye temperature is that of a Debye spectrum with the same mean frequency, and can lie far from the usual one, which rests on the sound waves.", "The dispersion's lines are in the reciprocal axes of the conventional cell, and run from Γ up to the wave that doubles the primitive cell. A point with * is interpolated, which is least sure for the lowest branches, and can make a real mode imaginary. At ζ = 0 the longitudinal modes have their shift for that direction. Only the lowest and the highest modes are listed, and … stands for the rest.", "Wavevectors q are in the reciprocal axes of the conventional cell.", "The values leave out spin–orbit coupling.", "The remaining notes are on the crystal's structure and ground state.", "In a wide-gap oxide of Ti, V, Nb, Ta, Mo or W, the gap in r²SCAN is typically 0 to 15% below the measured edge of absorption, by our tests."], "values": {"has_imaginary_modes": false, "highest_frequency_cm-1": 831, "optical_frequencies_at_gamma_cm-1": [100, 100, 103, 106, 119, 142, 166, 166, 184, 196, 209, 211, 214, 217, 223, 230, 235, 244, 246, 247, 250, 251, 252, 252, 262, 269, 270, 272, 274, 278, 281, 281, 285, 292, 294, 296, 301, 308, 312, 314, 320, 327, 335, 338, 339, 349, 355, 361, 367, 368, 372, 374, 378, 384, 390, 391, 402, 405, 410, 414, 426, 426, 439, 446, 447, 455, 459, 460, 465, 477, 493, 499, 510, 514, 527, 528, 537, 545, 595, 598, 600, 607, 633, 673, 676, 694, 703, 708, 709, 783, 794, 800, 809], "highest_longitudinal_frequency_at_gamma_cm-1": 831, "frequencies_at_zone_boundary_cm-1": {"q = (1/2, 1/2, 0)": [64, 72, 76, 82, 100, 107, 111, 121, 138, 171, 175, 182, 196, 209, 216, 221, 233, 233, 237, 239, 246, 247, 252, 252, 255, 259, 263, 266, 268, 275, 275, 282, 286, 286, 288, 295, 295, 302, 304, 314, 314, 323, 331, 333, 336, 340, 353, 354, 357, 361, 369, 369, 375, 375, 382, 386, 388, 390, 394, 402, 405, 415, 416, 417, 432, 436, 439, 446, 448, 456, 464, 470, 480, 486, 490, 506, 507, 529, 531, 548, 558, 587, 592, 610, 635, 644, 650, 687, 689, 695, 740, 779, 787, 796, 815, 820], "q = (0, 0, 1/2)": [69, 69, 74, 74, 97, 97, 103, 103, 149, 149, 181, 181, 200, 200, 214, 214, 221, 221, 236, 236, 238, 238, 250, 250, 255, 255, 261, 261, 265, 265, 277, 277, 281, 281, 286, 286, 299, 299, 307, 307, 310, 310, 321, 321, 327, 327, 342, 342, 356, 356, 363, 363, 374, 374, 383, 383, 387, 387, 394, 394, 406, 406, 424, 424, 426, 426, 454, 454, 455, 455, 477, 477, 506, 506, 510, 510, 520, 520, 543, 543, 568, 568, 624, 624, 641, 641, 688, 688, 702, 702, 738, 738, 787, 787, 805, 805], "q = (1/2, 1/2, 1/2)": [70, 75, 77, 82, 94, 106, 109, 118, 152, 164, 176, 188, 194, 208, 216, 223, 224, 238, 238, 242, 244, 246, 248, 252, 254, 256, 257, 264, 269, 277, 278, 279, 286, 288, 291, 297, 297, 301, 304, 318, 322, 324, 325, 333, 341, 342, 345, 348, 359, 363, 367, 371, 375, 378, 379, 382, 385, 394, 397, 397, 408, 415, 425, 427, 434, 436, 440, 448, 449, 457, 458, 473, 476, 485, 490, 491, 515, 520, 526, 534, 584, 586, 607, 608, 627, 636, 667, 679, 687, 693, 746, 780, 787, 795, 816, 817], "q = (1, 0, 0)": [81, 94, 103, 104, 105, 110, 112, 119, 158, 170, 183, 186, 191, 194, 205, 212, 217, 232, 232, 238, 246, 250, 255, 259, 262, 267, 268, 271, 274, 280, 281, 290, 296, 296, 301, 305, 305, 314, 316, 322, 323, 324, 332, 338, 339, 344, 354, 355, 356, 360, 363, 365, 368, 368, 369, 385, 388, 389, 395, 397, 411, 414, 423, 425, 426, 429, 432, 445, 446, 450, 456, 460, 478, 481, 491, 495, 495, 500, 532, 567, 586, 588, 591, 593, 616, 636, 652, 653, 682, 736, 757, 777, 791, 794, 795, 807], "q = (1, 0, 1/2)": [88, 88, 101, 101, 112, 112, 115, 115, 166, 166, 173, 173, 203, 203, 211, 211, 220, 220, 239, 239, 248, 248, 259, 259, 262, 262, 272, 272, 274, 274, 283, 283, 291, 291, 296, 296, 308, 308, 326, 326, 329, 329, 332, 332, 346, 346, 354, 354, 361, 361, 364, 364, 374, 374, 381, 381, 385, 385, 400, 400, 404, 404, 407, 407, 427, 427, 442, 442, 453, 453, 462, 462, 488, 488, 494, 494, 504, 504, 542, 542, 556, 556, 611, 611, 632, 632, 648, 648, 705, 705, 781, 781, 783, 783, 802, 802]}, "dispersion_cm-1": {"(ζ, 0, 0)": {"ζ = 0": [0, 0, 0, 100, 100, 103, 106, 119, 142, 166, 166, 184, 200, 209, 211, 214, 217, 223, "…", 757, 794, 800, 809, 822], "ζ = 1/2*": [55, 73, 82, 93, 101, 108, 111, 111, 148, 170, 174, 178, 200, 200, 211, "…", 766, 796, 803, 809, 816], "ζ = 1": [81, 94, 103, 104, 105, 110, 112, 119, 158, 170, 183, 186, 191, 194, 205, "…", 777, 791, 794, 795, 807]}, "(0, ζ, 0)": {"ζ = 0": [0, 0, 0, 100, 100, 103, 106, 119, 142, 166, 167, 184, 196, 209, 212, 214, 217, "…", 773, 783, 794, 809, 831], "ζ = 1/2*": [63, 71, 77, 91, 97, 105, 113, 116, 142, 166, 173, 185, 195, 206, 210, "…", 782, 785, 788, 804, 822], "ζ = 1": [81, 94, 103, 104, 105, 110, 112, 119, 158, 170, 183, 186, 191, 194, 205, "…", 777, 791, 794, 795, 807]}, "(0, 0, ζ)": {"ζ = 0": [0, 0, 0, 100, 100, 103, 107, 119, 142, 166, 166, 184, 203, 209, 211, 214, 219, 226, "…", 753, 783, 794, 800, 809], "ζ = 1/4*": [39, 39, 52, 93, 96, 103, 105, 116, 144, 157, 176, 183, 200, 204, 213, "…", 749, 785, 791, 802, 807], "ζ = 1/2": [69, 69, 74, 74, 97, 97, 103, 103, 149, 149, 181, 181, 200, 200, 214, 214, 221, 221, 236, 236, 238, 238, 250, 250, 255, 255, 261, 261, 265, 265, "…", 688, 688, 702, 702, 738, 738, 787, 787, 805, 805]}}, "density_of_states": {"bin_width_cm-1": 50, "percent_of_modes": [0, 4, 4, 4, 10, 15, 11, 13, 9, 7, 5, 3, 4, 3, 2, 3, 2]}, "mean_frequency_cm-1": 378, "mean_frequency_by_element_cm-1": {"Li": 351, "Ta": 180, "O": 449}, "debye_temperature_of_the_mean_frequency_K": 726, "widest_gap_cm-1": 16, "branch_groups": [{"branches": 8, "range_cm-1": [0, 122], "kinetic_energy_percent": {"Ta": 82, "O": 14}}, {"branches": 88, "range_cm-1": [138, 831], "kinetic_energy_percent": {"O": 53, "Li": 40}}], "zero_point_energy_meV_per_atom": 70.4, "vibrational_free_energy_meV_per_atom": {"50 K": 70, "100 K": 69, "200 K": 62, "298 K": 48, "600 K": -29, "1000 K": -188}, "vibrational_entropy_J_per_K_mol_atoms": {"50 K": 0.8, "100 K": 3.2, "200 K": 10.3, "298 K": 16.9, "600 K": 31.7, "1000 K": 43.8}, "isochoric_heat_capacity_J_per_K_mol_atoms": {"50 K": 1.7, "100 K": 6.2, "200 K": 14.4, "298 K": 18.7, "600 K": 23.0, "1000 K": 24.2}, "isochoric_specific_heat_at_298_K_J_per_g_K": 0.563, "mean_on_site_force_constant_N_per_m": {"Li": 55, "Ta": 604, "O": 223}, "rms_displacement_along_one_axis_at_298_K_Å": {"Li": 0.12, "Ta": 0.062, "O": 0.078}, "rms_displacement_along_one_axis_at_0_K_Å": {"Li": 0.088, "Ta": 0.028, "O": 0.054}, "rms_displacement_by_axis_at_298_K_Å": {"Li": {"a": 0.121, "b": 0.121, "c": 0.118}, "Ta": {"a": 0.062, "b": 0.063, "c": 0.06}, "O": {"a": 0.079, "b": 0.079, "c": 0.077}}}, "structure": {"cell": {"a": 8.478, "b": 8.494, "c": 9.28, "beta": 117.06}, "sites": [["Li", "8f", 0.0413, 0.1023, 0.1251], ["Li", "8f", 0.1809, 0.3767, 0.3637], ["Li", "8f", 0.1869, 0.1186, 0.8862], ["Ta", "8f", 0.0796, 0.3583, 0.6248], ["O", "8f", 0.0578, 0.3904, 0.1126], ["O", "8f", 0.0606, 0.1372, 0.6179], ["O", "8f", 0.1657, 0.3762, 0.8625], ["O", "8f", 0.1956, 0.1249, 0.3678]], "relaxed_in": "r²SCAN", "starting_structure": "a measured one from the Crystallography Open Database"}, "ground_state": {"method": "r²SCAN", "program": "dft", "energy_above_hull_meV_per_atom": 0, "magnetic_order": "none"}, "notes_on_the_results": {"notes": ["The zone's boundary is listed only where a wave doubles the cell. The softest mode there has 76% of its kinetic energy on Ta and 20% on O."]}, "run_times": {"this_property": ["r²SCAN single point, 217 runs: from 9 s (32 atoms, 4×4×4 k-mesh) to 41 s (64 atoms, 32 k-points) on 16 vCPUs, summing to 86 min.", "r²SCAN DFPT permittivity and Born charges with their ground state (32 atoms, 32 k-points, further k-points of its own for the field's response): 11 s on 16 vCPUs (AMD EPYC).", "phonopy, phonon spectrum and thermal properties from given force constants (32 atoms): 28 s on 4 vCPUs (Intel Xeon).", "phonopy, phonon density of states from given force constants (32 atoms): 5 s on 4 vCPUs (AMD EPYC).", "phonopy, phonon dispersion from given force constants (32 atoms): 2 s on 4 vCPUs (AMD EPYC).", "Together these used 23 vCPU-hours."]}}